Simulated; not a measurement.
{"formula": "Mn(AsF6)2", "space_group": "P-1", "property": "magnetic ordering temperature, exchange couplings and magnons", "method": {"name": "r²SCAN+U+rVV10 (U = 1.7 eV on Mn) fit to collinear orders' energies, with a classical Monte Carlo", "program": "The DFT code and UppASD 6.0.2", "known_error": "On oxides and fluorides with a U it was mostly too low, and came within a quarter of the measured ordering temperature for 7 of 9 in our first test but only 1 of 11 in a second, where it gave 0.1 to 2 times the measured one, and it was far too high for a ferromagnetic iodide."}, "notes": ["These values belong to the calculated collinear order, which may well not be the real one, and another order would have others.", "The couplings are from the energies of collinear orders, with the relaxed crystal held. 14 runs were made, in cells of up to 30 atoms. The k-meshes have 24 to 36 points.", "The model leaves out anisotropy, which can hold a collinear order against a small gain.", "The Curie–Weiss temperature is much rougher than an ordering temperature, and can have the wrong sign where couplings compete.", "A coupling's neighbours are the number of such pairs that an atom of its first site has, on average.", "With the same couplings, quantum spins S would have mean-field and Curie–Weiss temperatures (S + 1)/S times as large as these classical ones.", "With a U the couplings and magnons may still be too strong. Classical spins order too low, which can hide that in the temperature.", "The remaining notes are on the crystal's structure and ground state.", "In our tests on five chlorides and bromides, the gap in r²SCAN with a U was up to 1.5 eV too narrow. We have tested no fluoride, whose gap may be several eV too narrow.", "r²SCAN+U+rVV10 can choose the wrong magnetic order, or give one to a crystal that really has none."], "caution": "Some of these results are doubtful; see the notes after them.", "values": {"neel_temperature_K": null, "mean_field_temperature_K": 5.3, "curie_weiss_temperature_K": -8.7, "model_keeps_the_order": false, "magnon_bandwidth_meV": null, "mean_spins_with_what_they_induce_μB": {"Mn": 5.0}, "chief_couplings": [{"pair": "Mn–Mn", "distance_Å": 4.88, "neighbours": 2, "spins": "parallel", "J_meV": -0.22}, {"pair": "Mn–Mn", "distance_Å": 5.31, "neighbours": 2, "spins": "opposed", "J_meV": -0.42}, {"pair": "Mn–Mn", "distance_Å": 5.33, "neighbours": 2, "spins": "opposed", "J_meV": -0.48}, {"pair": "Mn–Mn", "distance_Å": 8.35, "neighbours": 2, "spins": "parallel", "J_meV": 0.0}]}, "structure": {"cell": {"a": 4.878, "b": 5.328, "c": 8.355, "alpha": 74.46, "beta": 90.01, "gamma": 62.47}, "sites": [["Mn", "1a", 0, 0, 0], ["As", "2i", 0.2532, 0.5111, 0.7355], ["F", "2i", -0.0179, 0.7287, 0.5638], ["F", "2i", -0.0009, 0.7194, 0.8615], ["F", "2i", 0.0724, 0.2804, 0.7907], ["F", "2i", 0.4289, 0.7271, 0.714], ["F", "2i", 0.4888, 0.7264, 0.3593], ["F", "2i", 0.4906, 0.7249, 0.067]], "relaxed_in": "r²SCAN+U+rVV10 (U = 1.7 eV on Mn)", "starting_structure": "a guess, made by putting other elements into another crystal's structure, and relaxing or resizing it with learned potentials"}, "ground_state": {"method": "r²SCAN+U+rVV10", "program": "dft", "energy_above_hull_meV_per_atom": 0, "magnetic_order": "antiferromagnetic"}, "notes_on_the_results": {"notes": ["They are fitted to E = −Σ J e·e over pairs of unit vectors, so a positive J favours parallel spins. There are 6 couplings, out to 8.6 Å, which take in those of longer bonds. Of the couplings, 2 are too small to tell from none, and taken as none. The fit misses the energies by 0.00 meV per spin, where those energies span 1.8 meV per spin.", "All of one atom's couplings add up to: Mn +1.36 meV. In such a sum each counts as positive where it favours this order. In the model, parallel spins lie 1.8 meV per spin above this order, with the structure held.", "Cooled in UppASD, the model ends in another collinear order, under 0.01 meV per spin below this order. That gain is 0.2% of the cooled state's energy. In that state the Mn–Mn pairs at 8.35 Å that are parallel in this order have a mean cosine of −1.00.", "In a classical Monte Carlo (UppASD) the cooled state orders at 1.5 K, against 5.3 K in mean field. Since that state isn't the collinear order that was calculated, only the mean-field figure, which is nearly the same for both, is given as a value. In two directions or three the order has next to no stiffness against a slow twist, since its couplings are weak there, or cancel. The Monte Carlo's figure then rests on what little holds the order together, and on the shape of the sample that was simulated, so it isn't given as a value. Whether and where the real crystal orders would also depend on quantum fluctuations and on the anisotropy, which is left out."]}, "run_times": {"this_property": ["r²SCAN+U+rVV10 single point, 14 runs (30 atoms, spin-polarised): from 6 s to 23 s (both of those: 24 k-points) on 16 vCPUs, summing to 2.7 min.", "UppASD, classical Heisenberg Monte Carlo temperature scan with the model's ground state and spin waves (2 spins and 8 couplings per cell, supercells of some thousands of spins): 34 s on 16 vCPUs (AMD EPYC).", "Together these used 53 vCPU-minutes."]}}